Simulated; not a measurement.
{"formula": "Rb3La2NpSe6", "space_group": "C2/m", "property": "electric field gradients and quadrupole couplings", "method": {"name": "r²SCAN+rVV10", "program": "dft", "known_error": "In our tests on 74 crystals, none a known magnet or with a U, 83 quadrupole couplings lay typically 10% from the measured ones, but small ones can be far off, and in four salts with nearly degenerate d orbitals Fe's Mössbauer splittings were mostly 1.6 to 3 times too large."}, "notes": ["The gradients are for atoms at rest. Vzz is the tensor's principal value of largest size. A coupling is the size of eQVzz/h, for the isotope's tabulated quadrupole moment Q (Stone, IAEA, INDC(NDS)-0833, 2021). A site's number counts its element's sites in the structure's order.", "Spin–orbit coupling is left out, which can move the gradients at and beside Np. In our tests it moved some heavy elements' by next to nothing, and Bi's in Bi₂Se₃ by over half.", "The gradients are those of the magnetic state, whose order, uneven filling of the orbitals or slight distortion can give a site a gradient or an asymmetry that the structure's symmetry forbids. Where it makes a site's atoms differ, the largest is given. An NQR line leaves out the hyperfine field of that order, which would split it.", "The remaining notes are on the crystal's structure and ground state.", "A partly filled 5f shell has several states in r²SCAN, and a calculation can end in one that is up to 0.1 eV per atom above the lowest, with another gap and another ranking of the magnetic orders.", "The ground state's moments on neptunium are the spins alone, without the orbital moments that spin–orbit coupling brings. The real moments on neptunium, and their order, may be quite different, or they may vanish.", "r²SCAN puts the filled 5f levels of neptunium too high and the empty ones too low, so the real gap may be much wider than r²SCAN's.", "With spin–orbit coupling a gap in r²SCAN+rVV10 is usually too narrow, so it needn't be nearer the real one than the gap without.", "r²SCAN+rVV10 can choose the wrong magnetic order, or give one to a crystal that really has none."], "caution": "The crystal's structure or ground state is in some doubt; see the notes after the results.", "structure": {"cell": {"a": 7.631, "b": 13.218, "c": 8.275, "beta": 107.91}, "sites": [["Rb", "2a", 0, 0, 0], ["Rb", "4g", 0, 0.3322, 0], ["La", "4h", 0, 0.1666, 0.5], ["Np", "2d", 0, 0.5, 0.5], ["Se", "4i", 0.2398, 0, 0.7037], ["Se", "8j", 0.2319, 0.3359, 0.7034]], "relaxed_in": "r²SCAN+rVV10", "starting_structure": "a calculated one from the Alexandria database"}, "values": {"sites": {"Rb1": {"Vzz_1e21_V_per_m2": -4.05, "asymmetry": 0.05, "isotope": "87Rb", "quadrupole_coupling_size_MHz": 13.1, "highest_NQR_line_MHz": 6.53}, "Rb2": {"Vzz_1e21_V_per_m2": -4.0, "asymmetry": 0.01, "isotope": "87Rb", "quadrupole_coupling_size_MHz": 12.9, "highest_NQR_line_MHz": 6.46}, "La": {"Vzz_1e21_V_per_m2": 4.65, "asymmetry": 0.01, "Vzz_axis": "at 58° to its shortest bond (to Se)", "isotope": "139La", "quadrupole_coupling_size_MHz": 23.2, "highest_NQR_line_MHz": 4.96}, "Np": {"Vzz_1e21_V_per_m2": null}, "Se1": {"Vzz_1e21_V_per_m2": 1.27, "asymmetry": 0.42}, "Se2": {"Vzz_1e21_V_per_m2": 1.27, "asymmetry": 0.41}}}, "ground_state": {"method": "r²SCAN+rVV10", "program": "dft", "energy_above_hull_meV_per_atom": 0, "magnetic_order": "ferromagnetic", "kind_of_order_is_decided_in_this_method": false}, "notes_on_the_results": {"notes": ["In 10²¹ V/m², Vzz comes out as +11.9 (asymmetry 0.01) at Np. That isn't given as a value, since the f shell may be partly filled, and this calculation can't be relied on for which of its orbitals are filled.", "The remaining notes are on the crystal's structure and ground state.", "The magnetic order is undecided, since the lowest states are too close to rank with confidence. The spins lie 7.6 Å or more apart and hardly couple, so they would be paramagnetic at all but the lowest temperatures.", "The gap depends on the order: in r²SCAN+rVV10 and on the same k-points, another state, with opposed spins and no net moment, has a gap that is 0.07 eV wider."]}, "run_times": {"this_property": ["r²SCAN+rVV10 single point with electric field gradients (12 atoms, 100 k-points, spin-polarised): 57 s on 16 vCPUs (Intel Xeon)."]}}